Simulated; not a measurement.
{"step": "CCHCH(O)CHC* → CCHCHO* + CHC*", "face": "Ir(111)", "about": "Part of a network of reactions for the thermal atomic layer deposition of Ir on itself. The slab was cut from the crystal at rev-vdW-DF2's lattice (a = 3.859 Å), and is 11.1 Å thick, with its lowest 67% of atoms held. In rev-vdW-DF2's tests of this slab with Cl, CO and an adatom, a finer k-mesh than the energies' moved an energy of adsorption by up to 0.02 eV (1.0%), a wider cell (where the site was the same) by 0.05 eV (2.3%), and more held layers by 0.06 eV (2.9%), where the percentages are of those energies' mean size.", "method": "Plane-wave PAW DFT in our DFT code. rev-vdW-DF2 made the structures and vibrations, from starts that learned potentials proposed, and r²SCAN+rVV10, optB88-vdW and RPBE are single points on those structures. optB88-vdW is close kin to rev-vdW-DF2, so their agreement shows little, and RPBE has no dispersion, so it binds large fragments too weakly. A star marks what is adsorbed. Each fragment is alone in its cell on a clean face, where a film that grows is crowded and rough. Energies are electronic, with no zero-point energy unless they say so. The slab is Ir96, with its lowest 64 atoms held, in a cell of 1.03 nm² by 27.5 Å, with a dipole correction. Its k-mesh is 2×2 shifted for structures and 3×3 shifted for energies, which are extrapolated from a Gaussian smearing of 0.2 eV. Each energy had a search for lower electronic states. rev-vdW-DF2's also tested for a magnet, and the other methods have spin only where it found one. Wavenumbers are with the slab held still, so by the reduced mass the stretch of a bond to one of its atoms is too low, by up to about half where that atom is much the lighter. Reactants and products are each at their lowest found, and apart, from runs that aren't among those timed here. Atoms count as bonded within 1.22 times the sum of their covalent radii plus 0.1 Å, and hollows of different stacking aren't told apart.", "search": "The learned potential PET-MAD began 18 scans and 40 guesses with the bonds half made, and refined the lowest, which it also tried at 24 other places. Another learned potential climbed from 32 copies of the lowest tops. DFT tried 1 of the lowest paths, and a lower one may exist. Moves between sites and conformers are taken to be faster than the step. One calculator jumped between all these structures, which is the likely cause of any warning on its trajectory's energy.", "known_errors": ["Against 15 barriers of small molecules on Ru, Rh, Ir and NiAl, derived from measurements (three are those of functionals that match molecular beams, one of them RPBE), the mean absolute error was 0.41 eV (46% of the mean size) in rev-vdW-DF2, 0.50 (55%) in r²SCAN+rVV10, 0.35 (39%) in optB88-vdW and 0.16 (18%) in RPBE. On average rev-vdW-DF2 put the 7 from the gas 0.56 eV (77%) too low, the 5 splittings on the surface 0.29 eV (31%) too low and the 3 recombinations 0.28 eV (22%) too high. In rev-vdW-DF2, 29 differences between them of over 0.2 eV (0.87 on average) were 58% off, and 86% had the right sign. So rev-vdW-DF2 missed our pass mark (0.2 eV and 25%, with differences under 50% off and 85% right in sign). RPBE met it. Trends between faces are barely tested. No measured case had a halogen, a precursor or a large ligand, or was on Mo or a silicide.", "A random 162 steps were searched again on PET-MAD alone, about three times as hard and from another seed. In rev-vdW-DF2 its top was over 0.1 eV lower (about 14% of a typical barrier) in 24, and that much higher in 11. Only 10 of the lower ones were converged saddles that lead to the products, and those were at most 0.5 eV lower.", "As a test of the program alone, VASP made r²SCAN+rVV10 single points on the same structures for 1099 steps of smaller fragments without spin. Its barriers differed from our DFT code's by a mean 0.004 eV (0.6% of their mean size), and by at most 0.03."], "outcome": "The top is a saddle that was converged on DFT's forces, with a negative curvature along its mode. DFT relaxations from its two sides gave the structures before and after it. Those could stop at 0.05 eV/Å, so either may be a shelf and no true minimum.", "top_above_the_reactants_eV": {"rev-vdW-DF2": 0.87, "r²SCAN+rVV10": 0.9, "optB88-vdW": 0.84, "RPBE": 0.87, "range": "0.06 eV, 7% of their mean size (0.06 eV without RPBE)"}, "reaction_energy_eV": {"rev-vdW-DF2": 0.11, "r²SCAN+rVV10": 0.01, "optB88-vdW": 0.09, "RPBE": -0.01, "range": "0.12 eV, of values near zero (0.10 eV without RPBE)", "signs": "too near zero to tell"}, "rates": {"about": "By transition-state theory, at kT/h over the highest in free energy of the top and the two sides, with no tunnelling, diffusion or count of equivalent paths. Where two fragments meet, a constant is per site, and is to be multiplied by both coverages. The adsorbate's atoms vibrate harmonically on a rigid slab, with imaginary modes and those under 50 cm⁻¹ raised to that, which understates the entropy of what is loosely bound.", "°C": [200, 300, 400], "forward": {"rev-vdW-DF2_zero_point_change_to_the_top_eV": -0.11, "rev-vdW-DF2_prefactor_over_the_top_at_300_°C_per_s": "2.5e+13", "log10_rate_constant_per_s": {"rev-vdW-DF2": [5.2, 6.7, 7.8], "r²SCAN+rVV10": [4.9, 6.5, 7.6], "optB88-vdW": [5.5, 7.0, 8.0], "RPBE": [5.3, 6.8, 7.8], "range": [0.6, 0.5, 0.4], "range_without_RPBE": [0.6, 0.5, 0.4]}}, "backward": {"rev-vdW-DF2_zero_point_change_to_the_top_eV": -0.02, "rev-vdW-DF2_prefactor_over_the_top_at_300_°C_per_s": "1.6e+12", "log10_rate_constant_per_s": {"rev-vdW-DF2": [4.4, 5.7, 6.7], "r²SCAN+rVV10": [3.0, 4.6, 5.8], "optB88-vdW": [4.5, 5.8, 6.8], "RPBE": [3.2, 4.8, 5.9], "range": [1.5, 1.2, 1.0], "range_without_RPBE": [1.5, 1.2, 1.0]}}}, "in_rev-vdW-DF2": {"apart": {"CCHCH(O)CHC*": "C to 3 Ir (×2); C to 1 Ir (×2); O to 1 Ir", "CHC*": "C to 3 Ir; C to 2 Ir", "CCHCHO*": "C to 3 Ir; C to 1 Ir; O to 1 Ir"}, "along_the_path": {"before": {"eV_against_the_top_on_the_structures_mesh": -0.56, "parting_C4–C7_Å": 1.59, "bonded": "C to 3 Ir (×2); C to 1 Ir (×2); O to 1 Ir"}, "top": {"eV_against_the_top_on_the_structures_mesh": 0.0, "parting_C4–C7_Å": 2.26, "bonded": "C to 3 Ir (×2); C to 1 Ir (×2); O to 1 Ir"}, "after": {"eV_against_the_top_on_the_structures_mesh": -0.58, "parting_C4–C7_Å": 3.9, "bonded": "C to 3 Ir (×2); C to 1 Ir; O to 1 Ir; C to 2 Ir"}}, "at_the_top": {"bonds_to_the_slab_Å": {"C1–Ir(s)": [1.99, 2.05, 2.07], "C2–Ir(s)": [2.17], "O6–Ir(s)": [2.07], "C7–Ir(s)": [2.11], "C9–Ir(s)": [2.0, 2.1, 2.11]}, "own_bonds_Å": {"C1–C2": 1.45, "C2–H3": 1.09, "C2–C4": 1.47, "C4–H5": 1.1, "C4–O6": 1.29, "C7–H8": 1.09, "C7–C9": 1.38}, "bader_charge_e": -1.03, "bader_charges_e": {"C1": -0.37, "C2": -0.07, "H3": 0.07, "C4": 0.75, "H5": 0.06, "O6": -1.03, "C7": -0.18, "H8": 0.1, "C9": -0.36}, "work_function_eV": {"clean": 5.75, "with_it": 5.02}, "d_band_centre_of_the_bonded_atoms_when_clean_eV": -2.13, "largest_move_of_a_slab_atom_Å": 0.13, "wavenumbers_cm-1": "339i 198 217 289 342 360 400 414 419 451 514 526 550 661 744 799 872 913 939 1127 1238 1260 1287 1366 2966 3044 3072", "structure_Å": "C1 0.00 0.00 1.29; C2 -1.03 -0.61 2.11; H3 -1.69 0.06 2.67; C4 -0.98 -1.99 2.63; H5 -1.19 -2.11 3.70; O6 -0.24 -2.91 2.12; C7 -3.03 -2.77 2.09; H8 -3.11 -3.53 2.87; C9 -4.05 -2.18 1.36; Ir(s) -1.44 -0.68 -0.03; Ir(s) 1.41 -0.73 0.08; Ir(s) -0.02 1.68 0.13; Ir(s) 0.01 -3.10 0.08; Ir(s) -2.70 -3.13 0.04; Ir(s) -5.49 -3.07 0.11; Ir(s) -4.13 -0.64 0.08"}}, "run_times": ["a search for a fragment's poses with the learned potential PET-MAD (105 atoms): 599 s on 16 vCPUs (AMD EPYC).", "a search for a step's saddles with the learned potential PET-MAD (105 atoms): 743 s on 16 vCPUs (AMD EPYC).", "rev-vdW-DF2 search for a saddle and its ends in our DFT code, with the learned potential PET-MAD choosing the steps (105 atoms): 781 s on 16 vCPUs (AMD EPYC).", "rev-vdW-DF2 relaxation of a slab in our DFT code (96 atoms): 58 s on 16 vCPUs (AMD EPYC).", "rev-vdW-DF2 single point on a slab in our DFT code, with a search for lower electronic states, 3 runs (96 to 105 atoms): 30 to 671 s each on 16 vCPUs (AMD EPYC).", "r²SCAN+rVV10 single point on a slab in our DFT code, with a search for lower electronic states, 2 runs (96 to 105 atoms): 206 to 372 s each on 16 vCPUs (AMD EPYC).", "optB88-vdW single point on a slab in our DFT code, with a search for lower electronic states, 2 runs (96 to 105 atoms): 52 to 132 s each on 16 vCPUs (AMD EPYC).", "RPBE single point on a slab in our DFT code, with a search for lower electronic states, 2 runs (96 to 105 atoms): 39 to 83 s each on 16 vCPUs (AMD EPYC).", "searches for saddles and their ends with a learned potential, and not DFT (105 atoms): 22 s on one shared H100.", "rev-vdW-DF2 force constants of an adsorbate by finite differences in our DFT code, 2 runs (105 atoms): 851 to 977 s each on 16 vCPUs (AMD EPYC)."]}